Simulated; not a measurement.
{"formula": "Cs2KCmI6", "space_group": "Fm-3m", "property": "relaxed structure and formation energy", "method": {"name": "r²SCAN+rVV10", "program": "dft", "known_error": "On compounds of Pa to Cm in our tests, with or without rVV10, it missed over 50 measured formation enthalpies by 0.07 to 0.08 eV per atom and 147 volumes by 2.2% on average."}, "notes": ["DFT took every step of the relaxation. No distortion of lower symmetry was looked for, except any that an order of spins or orbitals brings, so the crystal may be unstable against one.", "The values with spin–orbit coupling rest on a further run, with no atom moved and the spins started along c. All the others leave it out. With Pa to Cm we haven't tested the coupling's effect on the formation energy against measurement, and it can differ much between functionals and between programs.", "The hull is built from a list of measured and predicted phases of these elements, in the same method. Most of those were relaxed by a learned potential and then loosely by DFT, which in a few left the potential's cell as it was.", "In our tests the cohesive energies of Th to Cm missed by up to 1 eV per atom.", "The density takes Cm's mass number as 247.", "Our list of phases has no other structure of this formula, so none was compared.", "Nearly all the compounds of Cm from which the hull is built are copies of like elements' compounds, so a missing competing phase is likelier than usual.", "Curium has no stable isotope, so this crystal is radioactive.", "The gap of a halide in r²SCAN+rVV10 is typically 25 to 35% too narrow, by our tests.", "With spin–orbit coupling a gap in r²SCAN+rVV10 is usually too narrow, so it needn't be nearer the real one than the gap without.", "r²SCAN+rVV10 can choose the wrong magnetic order, or give one to a crystal that really has none."], "caution": "Some of these results are doubtful; see the notes after them.", "structure": {"cell": {"a": 12.618}, "sites": [["Cs", "8c", 0.25, 0.25, 0.25], ["K", "4a", 0, 0, 0], ["Cm", "4b", 0.5, 0.5, 0.5], ["I", "24e", 0.2588, 0, 0]], "relaxed_in": "r²SCAN+rVV10", "before_relaxation": {"source": "a guess, made by putting other elements into another crystal's structure, with its cell estimated from like compounds, by learned potentials and a fit to DFT's volumes", "space_group": "Fm-3m", "cell": {"a": 12.801}, "sites": [["Cs", "8c", 0.25, 0.25, 0.25], ["K", "4a", 0, 0, 0], ["Cm", "4b", 0.5, 0.5, 0.5], ["I", "24e", 0.2585, 0, 0]]}}, "values": {"formation_energy_eV_per_atom": -1.653, "energy_above_hull_meV_per_atom": 54, "cohesive_energy_eV_per_atom": 3.19, "band_gap_eV": 3.05, "gap_is_direct": true, "least_direct_gap_eV": 3.05, "density_g_per_cm3": 4.34, "volume_Å3_per_atom": 50.22, "magnetic_order": "ferromagnetic", "kind_of_order_is_decided_in_this_method": false, "net_moment_μB_per_formula_unit": 7.0, "formation_energy_with_spin_orbit_eV_per_atom": -1.632, "band_gap_with_spin_orbit_eV": 2.61, "dimensions_of_bonding": 3, "is_polar": false, "nearest_neighbours_Å": {"Cm–I": 3.04, "K–I": 3.27, "Cs–I": 4.46}, "neighbours": {"Cs": "12 I at 4.46 Å [CsI₁₂ cuboctahedron]", "K": "6 I at 3.27 Å [KI₆ octahedron]", "Cm": "6 I at 3.04 Å [CmI₆ octahedron]", "I": "1 Cm at 3.04 Å, 1 K at 3.27 Å and 4 Cs at 4.46 Å"}, "lowest_mixture_of_other_formulas": [{"formula": "Cs3CmI6", "space_group": "P4_2/m", "share_of_atoms": 0.667, "formation_energy_eV_per_atom": -1.736, "structure_is_by_analogy": true}, {"formula": "K2CmI5", "space_group": "Pnma", "share_of_atoms": 0.267, "formation_energy_eV_per_atom": -1.641, "structure_is_by_analogy": true}, {"formula": "KI", "space_group": "Fm-3m", "share_of_atoms": 0.067, "formation_energy_eV_per_atom": -1.693, "structure_is_from": "the Materials Project"}], "energy_above_that_mixture_meV_per_atom": 54}, "notes_on_the_results": {"notes": ["Another state ties with parallel spins, which are shown by convention.", "The formation energy is relative to bcc Cs, bcc K, antiferromagnetic distorted double hcp Cm and solid I₂.", "The relaxed crystal is itself among the listed phases, one built by analogy with a form of Cs₂KCeI₆.", "The magnetic order is undecided, since the lowest states are too close to rank with confidence. The spins lie 8.9 Å or more apart and hardly couple, so they would be paramagnetic at all but the lowest temperatures.", "The band gap is direct, at Γ. Both edges of the gap belong to the minority spin."]}, "run_times": {"relaxation_and_ground_state": ["r²SCAN+rVV10 single point, 4 runs (spin-polarised): from 53 s (10 atoms, 16 k-points, light settings) to 1.9 min (20 atoms, 8 k-points, light settings) on 4 vCPUs (Intel Xeon), summing to 5.1 min.", "r²SCAN+rVV10 single point (20 atoms, 16 k-points, spin-polarised, light settings): 31 s on 16 vCPUs (Intel Xeon).", "r²SCAN+rVV10 relaxation (10 atoms, 16 k-points, spin-polarised, 6 steps): 5.9 min on 4 vCPUs (Intel Xeon).", "r²SCAN+rVV10 relaxation, 3 runs (spin-polarised, 2 steps): from 71 s (10 atoms, 5×5×5 k-mesh) to 4.8 min (20 atoms, 54 k-points) on 16 vCPUs (Intel Xeon), summing to 7.2 min.", "r²SCAN+rVV10 single point with band energies (10 atoms, 108 k-points, bands at 22 k-points, spin-polarised): 39 s on 16 vCPUs (Intel Xeon).", "r²SCAN+rVV10 single point with band energies, 2 runs (10 atoms, spin-polarised): 1.8 min (16 k-points, bands at 7 k-points) and 2.5 min (108 k-points, bands at 2 k-points) on 4 vCPUs (Intel Xeon).", "r²SCAN+rVV10+SOC single point with band energies, 2 runs (10 atoms, 16 k-points): 2.5 min (bands at 7 k-points) and 11 min (with a search for the band edges over many further k-points) on 16 vCPUs (Intel Xeon).", "Together these used 6.8 vCPU-hours."]}}